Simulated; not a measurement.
{"formula": "Y2Al", "space_group": "Pnma", "property": "a calculation that gave no result", "of": {"calculation": "a search for hops in a learned potential", "settings": {"ion": "Y", "by": "vacancy"}}, "method": {"name": "a search for hops in a learned potential, for the crystal as relaxed in r²SCAN", "program": "UPET 0.3.1, and the DFT code"}, "structure": {"cell": {"a": 6.617, "b": 5.105, "c": 9.503}, "sites": [["Y", "4c", 0.0285, 0.25, 0.2068], ["Y", "4c", 0.1867, 0.25, 0.5721], ["Al", "4c", 0.2102, 0.25, 0.8946]], "relaxed_in": "r²SCAN", "starting_structure": "a calculated one from the Materials Project"}, "ground_state": {"method": "r²SCAN", "program": "dft", "energy_above_hull_meV_per_atom": 0, "magnetic_order": "none"}, "notes_on_the_results": {"notes": ["No barrier is given for Y by vacancies in all three directions, since the lowest path that was found between Y's own sites needs a hop of 3.63 Å, while Al's lie 3.07 Å from them, so that a cycle of jumps through those, which isn't tried, may be lower. So DFT had no sound path to calculate. The search ran in the learned potential PET-MAD, in a supercell of 48 atoms that repeats every 11.6 Å, with the crystal's lattice held. The vacancy and its saddles were then relaxed again in a cell of 288 atoms (20.4 Å), whose energies are given. The vacancy is lowest at Y1. It is 0.14 eV higher at Y2. Energies are counted from the vacancy's lowest form. The vacancy's lowest hops are one from Y1 to Y2, of 3.42 Å, with its saddle at 0.56 eV; one from Y1 to Y2, of 3.48 Å in the ac plane, at 0.87 eV; one from Y1 to Y2, of 3.63 Å along ⟨102⟩, at 0.96 eV; one from Y1 to Y2, of 3.60 Å, at 1.00 eV; one from Y1 to Y1, of 3.41 Å in the ac plane, at 1.22 eV. Of 8 candidate hops, 5 were followed to a saddle. As the potential relaxes them, without DFT, the hops that it followed to a saddle cross the crystal in all three directions at 0.96 eV, which fails a check and may be far off. That figure doesn't count as a value. Every barrier, place, length and energy here, but the perfect crystal's, comes from structures that the learned potential relaxed and DFT didn't. In the supercell the potential has 0.59 eV for the saddle that limits its own easiest path, and on the same structures, with no atom moved, a second potential, PET-OMat, has 0.47 eV."]}, "run_times": {"this_calculation": ["The learned potential PET-MAD, relaxations and nudged elastic bands for a vacancy's hops, then single points of the smaller cell in PET-OMat (47 atoms, at least 5 paths, minima and saddles relaxed again with 287 atoms): 1.8 min on 16 vCPUs (AMD EPYC)."]}}